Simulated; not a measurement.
{"material": "amorphous SiO₂/largely crystalline HfO₂ with an oxide layer of 50% La and 50% Li", "family": "dipole layers between amorphous silica and largely crystalline hafnia", "design": {"dopant": "La", "codopant": "Li", "share": 50}, "added_cations_1e14_per_cm2": {"La": 3.63, "Li": 3.63}, "method": "Learned potentials made this structure. NEP89 quenched the two films, and PET-MAD relaxed them, and then, with every mass set to 25 u, melted the middle of the stack at 5000 K, held it at 3200 K for 4.5 ps, cooled it to 1400 K in 9 ps and then to 100 K, and relaxed it. r²SCAN at 500 eV (PAW, Γ point, dipole correction) then relaxed it for up to 12 steps, towards 0.12 eV/Å. Atoms tagged 0 stayed where the potentials put them, and those tagged 2 moved as one body. The undoped stacks' and crystalline oxides' values were calculated beforehand in the DFT code, with the same PAW files. A threshold shift is the vacuum step of a blank, which is the same stack with a layer of HfO₂, less this stack's.", "check_against_measurements": "This method missed its check: for six elements, differences between mean shifts were 0.32 V off, where 0.25 was allowed and predicting no change gives 0.44. That supports a large change's direction, and not its size. The other quantities are unchecked. No measured shift was compared for Li.", "limits": "There is no silicon channel, gate metal or fixed charge, and the layer was put at the interface by hand. The potentials have no explicit long-range electrostatics. PET-MAD's energies favour large dipoles more than r²SCAN's do, so it probably exaggerates differences between layers. The slab's free faces can set its gap. The melt's height is fixed by an assumed volume for each oxide, which the added thickness mostly repeats.", "note": "This is one small glass. Its step scatters from glass to glass by 0.6 to 1.2 V, depending on the layer, so only the mean of many is a prediction. A state's shares are as the DFT code divides it among the atoms, and another division would give other shares.", "zero_of_the_shifts": "The blank only adds HfO₂ to HfO₂, which should shift nothing, yet its vacuum step lies 0.26 ± 0.05 V from that of the stack with no layer, for an unknown cause. So the zero of these shifts is unsure by about that much, and those from the blank were mostly more negative than the measured ones.", "threshold_shift_of_all_cells_V": {"mean": -0.989, "standard_error": 0.079, "cells": 128, "mean_from_the_stack_with_no_layer": -0.724}, "r2SCAN": {"vacuum_step_hafnia_less_silica_eV": -1.159, "slab_gap_eV": 4.098, "highest_filled_state_shares": {"Si": 0.01, "O": 0.93, "Hf": 0.02, "La": 0.02, "Li": 0.02}, "lowest_empty_state_shares": {"Si": 0.0, "O": 0.4, "Hf": 0.6, "La": 0.0, "Li": 0.0}, "threshold_shift_V": -1.145, "largest_force_left_eV_per_angstrom": 0.073, "dopants": {"La": {"effective_coordination_number": 5.49, "oxygen_bond_angstrom": 2.444, "share_of_its_oxygens_on_Si": 0.65, "share_of_its_oxygens_on_Hf": 0.55}, "Li": {"effective_coordination_number": 3.09, "oxygen_bond_angstrom": 1.987, "share_of_its_oxygens_on_Si": 0.57, "share_of_its_oxygens_on_Hf": 0.5}}, "Si_O_Si_bridges": 40, "oxygens_on_one_Si": 16, "O_O_bonds": 0}, "structure_from_the_learned_potentials": {"cell_angstrom": [10.5, 10.5, 29.0], "elements": "Si O Si Si Si O O Si O O Si O O O O O Si O Si O O O O Si O Si Si O O O O Si O O O Si Si Si O O O Si Si Si Si O Si O O O O O O Si O O Si O O O O O O O O O Si O O Si O O Hf Hf O O O O Hf O Hf O O O O O O O Hf O O O O Hf Hf O O O Hf Hf O O Hf Hf O O O Hf O O O O O O O Hf Hf O Hf O O O O O O O O Hf O Hf O Hf Hf O O Hf O Hf O Hf O Hf Hf O La O O La Li Li O O La O O O O La Li Li", "tags": "0001010000011000011101010110001101000011101101101010110000110100111010112122212111221112112122221221222122112211222122111122111212112112212211111111111111111111", "positions_angstrom": [[4.517, 4.554, 6.458], [3.075, 4.313, 7.151], [4.161, 9.939, 6.475], [10.145, 9.448, 14.566], [8.043, 7.101, 6.54], [3.552, 0.538, 10.583], [4.951, 3.144, 5.801], [3.866, 0.668, 8.956], [1.1, 3.578, 8.818], [8.564, 9.489, 8.906], [5.426, 1.963, 6.818], [0.446, 10.337, 10.402], [1.694, 1.105, 12.324], [9.339, 2.092, 8.546], [1.422, 2.11, 6.71], [8.844, 5.83, 5.944], [1.598, 0.598, 7.291], [6.876, 10.039, 16.113], [6.988, 9.856, 11.805], [6.214, 0.579, 11.088], [9.036, 8.365, 6.602], [6.127, 3.41, 11.176], [6.899, 2.22, 7.384], [3.795, 5.067, 17.301], [2.257, 0.732, 8.77], [5.711, 7.024, 11.352], [9.559, 9.427, 10.334], [7.51, 6.721, 8.038], [4.508, 1.939, 8.172], [8.569, 0.456, 6.649], [1.666, 6.78, 12.263], [0.084, 7.316, 12.31], [5.689, 4.797, 7.565], [3.808, 5.011, 13.762], [2.621, 10.382, 6.256], [6.006, 6.187, 8.337], [9.541, 4.578, 6.66], [8.461, 1.982, 7.165], [4.152, 7.317, 11.599], [6.524, 8.437, 11.218], [9.979, 7.937, 10.892], [9.264, 9.726, 7.439], [6.189, 2.007, 11.918], [2.921, 7.857, 12.486], [1.624, 3.633, 7.265], [2.35, 9.152, 11.705], [1.983, 0.072, 11.081], [5.227, 0.574, 6.003], [6.306, 6.187, 12.598], [0.638, 4.596, 6.4], [10.477, 2.993, 13.207], [5.017, 7.252, 7.616], [8.582, 10.082, 11.47], [7.071, 9.058, 14.811], [9.304, 4.631, 8.293], [4.519, 5.859, 5.467], [5.155, 7.275, 5.99], [0.322, 10.137, 7.484], [9.828, 6.03, 12.875], [6.747, 9.915, 13.439], [6.736, 7.377, 5.606], [4.029, 6.258, 16.224], [4.384, 8.617, 5.568], [4.37, 9.854, 8.114], [5.851, 6.201, 9.947], [9.589, 3.451, 10.703], [0.741, 1.653, 13.584], [8.979, 3.137, 6.143], [3.254, 8.142, 14.021], [10.008, 3.449, 9.178], [4.988, 1.931, 13.026], [1.878, 2.025, 14.688], [3.667, 3.005, 22.013], [1.866, 6.806, 19.338], [8.91, 1.594, 21.528], [3.669, 1.633, 23.487], [1.92, 4.123, 21.711], [3.692, 1.033, 18.144], [0.168, 3.008, 22.008], [0.115, 2.612, 19.839], [5.367, 1.86, 19.179], [3.689, 7.6, 19.842], [5.416, 1.594, 21.527], [3.665, 6.893, 23.458], [4.162, 0.62, 15.4], [8.88, 8.027, 17.751], [8.671, 8.756, 14.793], [1.922, 9.38, 21.699], [5.556, 6.9, 19.379], [7.26, 8.131, 19.842], [7.168, 4.453, 23.532], [3.82, 3.69, 16.42], [3.664, 4.451, 23.533], [0.171, 8.263, 21.979], [5.416, 5.601, 23.097], [8.916, 4.12, 21.716], [6.732, 5.377, 16.288], [3.673, 9.689, 23.517], [8.92, 0.338, 23.105], [0.216, 9.207, 17.958], [5.415, 4.121, 21.721], [0.17, 4.453, 23.526], [7.17, 8.26, 21.983], [3.014, 1.916, 16.392], [0.167, 6.893, 23.451], [5.413, 6.848, 21.505], [3.683, 2.776, 19.947], [8.984, 6.66, 19.334], [5.425, 9.378, 21.702], [1.92, 6.853, 21.501], [6.464, 4.054, 14.124], [6.081, 2.59, 17.446], [7.165, 1.635, 23.489], [0.172, 9.69, 23.517], [0.169, 1.634, 23.478], [8.77, 1.701, 19.351], [3.672, 8.26, 21.981], [7.165, 6.893, 23.46], [7.171, 4.33, 17.886], [0.139, 8.035, 19.785], [1.853, 7.966, 17.717], [1.275, 10.447, 19.02], [8.912, 6.849, 21.502], [7.174, 9.69, 23.522], [7.218, 5.627, 19.486], [2.426, 5.184, 18.188], [1.437, 2.487, 17.594], [1.919, 5.601, 23.09], [6.755, 0.398, 19.227], [7.165, 3.007, 22.014], [0.223, 5.501, 19.422], [7.305, 9.371, 18.09], [8.917, 5.601, 23.092], [0.456, 9.482, 15.951], [7.13, 2.903, 19.845], [5.422, 0.339, 23.106], [1.923, 1.596, 21.526], [0.17, 4.191, 17.798], [8.92, 9.378, 21.7], [1.923, 0.339, 23.103], [5.613, 8.231, 17.861], [1.983, 1.69, 19.39], [5.49, 5.735, 14.598], [6.112, 7.786, 14.941], [1.488, 4.795, 14.008], [8.901, 2.971, 17.802], [10.167, 0.489, 14.002], [6.315, 1.892, 14.986], [4.8, 3.903, 12.595], [9.232, 1.744, 11.72], [8.968, 5.428, 17.671], [7.613, 2.006, 12.766], [8.083, 4.408, 12.301], [5.018, 5.133, 18.406], [9.113, 0.046, 18.287], [0.235, 8.529, 13.387], [0.627, 4.804, 16.027], [3.82, 8.64, 16.197], [3.514, 0.981, 13.555], [8.318, 6.548, 16.31]]}, "structure_after_r2SCAN": {"cell_angstrom": [10.5, 10.5, 29.0], "elements": "Si O Si Si Si O O Si O O Si O O O O O Si O Si O O O O Si O Si Si O O O O Si O O O Si Si Si O O O Si Si Si Si O Si O O O O O O Si O O Si O O O O O O O O O Si O O Si O O Hf Hf O O O O Hf O Hf O O O O O O O Hf O O O O Hf Hf O O O Hf Hf O O Hf Hf O O O Hf O O O O O O O Hf Hf O Hf O O O O O O O O Hf O Hf O Hf Hf O O Hf O Hf O Hf O Hf Hf O La O O La Li Li O O La O O O O La Li Li", "tags": "0001010000011000011101010110001101000011101101101010110000110100111010112122212111221112112122221221222122112211222122111122111212112112212211111111111111111111", "positions_angstrom": [[4.517, 4.554, 6.458], [3.075, 4.313, 7.151], [4.161, 9.939, 6.475], [10.065, 9.61, 14.288], [8.043, 7.101, 6.54], [3.584, 0.634, 10.561], [4.951, 3.144, 5.801], [3.866, 0.668, 8.956], [1.1, 3.578, 8.818], [8.564, 9.489, 8.906], [5.426, 1.963, 6.818], [0.331, 10.533, 10.309], [1.705, 1.168, 12.168], [9.339, 2.092, 8.546], [1.422, 2.11, 6.71], [8.844, 5.83, 5.944], [1.598, 0.598, 7.291], [6.909, 10.243, 15.836], [6.926, 9.985, 11.59], [6.254, 0.74, 10.824], [9.036, 8.365, 6.602], [6.179, 3.558, 10.968], [6.899, 2.22, 7.384], [3.73, 5.311, 17.01], [2.257, 0.732, 8.77], [5.702, 7.167, 11.227], [9.542, 9.516, 10.286], [7.51, 6.721, 8.038], [4.508, 1.939, 8.172], [8.569, 0.456, 6.649], [1.674, 6.893, 12.122], [0.096, 7.422, 12.16], [5.689, 4.797, 7.565], [3.835, 5.182, 13.481], [2.621, 10.382, 6.256], [6.006, 6.187, 8.337], [9.541, 4.578, 6.66], [8.461, 1.982, 7.165], [4.139, 7.434, 11.416], [6.459, 8.585, 10.962], [9.999, 8.016, 10.744], [9.264, 9.726, 7.439], [6.205, 2.148, 11.698], [2.882, 8.04, 12.213], [1.624, 3.633, 7.265], [2.231, 9.163, 11.243], [1.931, 0.188, 10.866], [5.227, 0.574, 6.003], [6.36, 6.418, 12.488], [0.638, 4.596, 6.4], [10.533, 3.145, 13.079], [5.017, 7.252, 7.616], [8.545, 10.131, 11.418], [7.004, 9.231, 14.552], [9.304, 4.631, 8.293], [4.519, 5.859, 5.467], [5.155, 7.275, 5.99], [0.322, 10.137, 7.484], [9.827, 6.155, 12.734], [6.593, 10.065, 13.197], [6.736, 7.377, 5.606], [3.948, 6.489, 15.917], [4.384, 8.617, 5.568], [4.37, 9.854, 8.114], [5.854, 6.207, 9.927], [9.586, 3.463, 10.688], [0.745, 1.766, 13.397], [8.979, 3.137, 6.143], [3.213, 8.541, 13.689], [10.008, 3.449, 9.178], [4.982, 2.084, 12.776], [1.865, 2.062, 14.526], [3.616, 3.253, 21.709], [1.818, 7.043, 19.039], [8.859, 1.842, 21.223], [3.618, 1.881, 23.183], [1.869, 4.371, 21.406], [3.652, 1.223, 17.911], [0.117, 3.256, 21.704], [0.059, 2.852, 19.531], [5.311, 2.086, 18.908], [3.635, 7.848, 19.543], [5.364, 1.842, 21.223], [3.614, 7.14, 23.154], [4.196, 0.809, 15.202], [8.825, 8.232, 17.447], [8.593, 8.894, 14.44], [1.871, 9.627, 21.395], [5.498, 7.151, 19.075], [7.21, 8.377, 19.548], [7.116, 4.701, 23.227], [3.742, 3.946, 16.114], [3.613, 4.698, 23.229], [0.119, 8.511, 21.675], [5.364, 5.849, 22.793], [8.865, 4.368, 21.412], [6.705, 5.644, 16.052], [3.622, 9.937, 23.213], [8.869, 0.586, 22.801], [0.159, 9.426, 17.678], [5.364, 4.369, 21.417], [0.118, 4.701, 23.222], [7.119, 8.507, 21.679], [3.04, 2.129, 16.165], [0.116, 7.141, 23.147], [5.362, 7.096, 21.201], [3.63, 3.034, 19.646], [8.936, 6.88, 19.044], [5.374, 9.625, 21.398], [1.868, 7.1, 21.197], [6.465, 4.216, 13.945], [5.981, 2.835, 17.166], [7.114, 1.883, 23.184], [0.12, 9.938, 23.213], [0.118, 1.882, 23.174], [8.702, 1.927, 19.049], [3.62, 8.508, 21.676], [7.114, 7.141, 23.155], [7.116, 4.564, 17.626], [0.084, 8.272, 19.488], [1.8, 8.196, 17.421], [1.233, 10.673, 18.715], [8.86, 7.097, 21.198], [7.123, 9.938, 23.218], [7.154, 5.879, 19.203], [2.378, 5.426, 17.909], [1.433, 2.72, 17.314], [1.868, 5.849, 22.786], [6.727, 0.655, 18.923], [7.114, 3.254, 21.71], [0.177, 5.739, 19.143], [7.273, 9.594, 17.819], [8.866, 5.848, 22.788], [0.341, 9.686, 15.682], [7.072, 3.158, 19.546], [5.371, 0.586, 22.802], [1.872, 1.844, 21.221], [0.118, 4.393, 17.542], [8.869, 9.626, 21.396], [1.872, 0.587, 22.799], [5.552, 8.492, 17.579], [1.932, 1.911, 19.102], [5.475, 5.915, 14.375], [6.016, 7.996, 14.739], [1.529, 4.921, 13.806], [8.831, 3.162, 17.493], [10.087, 0.643, 13.703], [6.311, 2.043, 14.762], [4.782, 4.027, 12.341], [9.198, 1.726, 11.669], [8.919, 5.621, 17.421], [7.597, 2.123, 12.594], [8.092, 4.528, 12.186], [4.957, 5.39, 18.105], [9.068, 0.253, 18.033], [0.251, 8.674, 13.182], [0.562, 5.014, 15.783], [3.771, 8.883, 15.913], [3.557, 1.037, 13.308], [8.339, 6.755, 16.043]]}, "run_times": ["melt and quench of 2 cells with the learned potential PET-MAD, 64 runs (160 atoms): 3,018 to 5,734 s each on 4 vCPUs (AMD EPYC, Intel Xeon).", "r²SCAN relaxation, 128 runs (160 atoms): 147 to 932 s each on 16 vCPUs (AMD EPYC, Intel Xeon).", "HSE06 single point, 4 runs (160 atoms): 391 to 880 s each on 16 vCPUs (AMD EPYC, Intel Xeon)."]}